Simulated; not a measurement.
{"formula": "Sc4TaRu5", "space_group": "P4/mmm", "property": "electric field gradients and quadrupole couplings", "method": {"name": "r²SCAN", "program": "dft", "known_error": "In our tests on 74 crystals, 83 quadrupole couplings of various elements lay typically 10% from the measured ones, and within 25% four times in five, though small ones can be far off."}, "notes": ["The gradients are for atoms at rest. Vzz is the tensor's principal value of largest size. A coupling is the size of eQVzz/h, for the isotope's tabulated quadrupole moment Q (Stone, IAEA, INDC(NDS)-0833, 2021). A site's number counts its element's sites in the structure's order.", "Spin–orbit coupling is left out, which can move the gradients at and beside Ta. In our tests it moved some heavy elements' by next to nothing, and Bi's in Bi₂Se₃ by over half."], "caution": "Some of these results are doubtful; see the notes after them.", "structure": {"cell": {"a": 3.175, "c": 16.036}, "sites": [["Sc", "2g", 0, 0, 0.2025], ["Sc", "2g", 0, 0, 0.4005], ["Ta", "1a", 0, 0, 0], ["Ru", "1d", 0.5, 0.5, 0.5], ["Ru", "2h", 0.5, 0.5, 0.0934], ["Ru", "2h", 0.5, 0.5, 0.2979]], "relaxed_in": "r²SCAN", "starting_structure": "a calculated one from the Alexandria database"}, "values": {"sites": {"Sc1": {"Vzz_1e21_V_per_m2": -0.03}, "Sc2": {"Vzz_1e21_V_per_m2": 0.13, "asymmetry": 0.0, "Vzz_axis": "along c", "isotope": "45Sc", "quadrupole_coupling_size_MHz": 0.681, "highest_NQR_line_MHz": 0.146}, "Ta": {"Vzz_1e21_V_per_m2": 0.69, "asymmetry": 0.0, "isotope": "181Ta", "quadrupole_coupling_size_MHz": 53.2, "highest_NQR_line_MHz": 11.4}, "Ru1": {"Vzz_1e21_V_per_m2": -1.05, "asymmetry": 0.0, "isotope": "101Ru", "quadrupole_coupling_size_MHz": 11.7, "highest_NQR_line_MHz": 3.51}, "Ru2": {"Vzz_1e21_V_per_m2": -1.5, "asymmetry": 0.0, "isotope": "101Ru", "quadrupole_coupling_size_MHz": 16.7, "highest_NQR_line_MHz": 5.01}, "Ru3": {"Vzz_1e21_V_per_m2": -0.09, "asymmetry": 0.0, "isotope": "101Ru", "quadrupole_coupling_size_MHz": 1.03, "highest_NQR_line_MHz": 0.309}}}, "ground_state": {"method": "r²SCAN", "program": "dft", "energy_above_hull_meV_per_atom": 18, "magnetic_order": "none"}, "notes_on_the_results": {"notes": ["At Sc1, a coarser mesh of k-points changes the gradient by 49%.", "At Sc2, a coarser mesh of k-points changes the gradient by 30%.", "At Ta, Ru1, Ru2 and Ru3, a coarser mesh of k-points may change the gradient by up to a quarter, or by 0.04 × 10²¹ V/m² where it is small.", "At Sc1 the asymmetry comes out as 0.00, with Vzz along c, and 45Sc's coupling and highest NQR line as 0.174 and 0.037 MHz. Only Vzz is given as a value, and it shows only that the gradient is near zero, since in a metal so small a one may be mostly the k-mesh's noise."]}, "run_times": {"this_property": ["r²SCAN single point with electric field gradients (10 atoms, 2,592 k-points): 17 s on 16 vCPUs (AMD EPYC).", "r²SCAN single point with electric field gradients (10 atoms, 1,176 k-points): 31 s on 4 vCPUs (AMD EPYC).", "Together these used 6.6 vCPU-minutes."]}}